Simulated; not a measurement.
{"material": "amorphous SiO₂/largely crystalline HfO₂ with an oxide layer of 50% Li and 50% Ti", "family": "dipole layers between amorphous silica and largely crystalline hafnia", "design": {"dopant": "Li", "codopant": "Ti", "share": 50}, "added_cations_1e14_per_cm2": {"Li": 3.63, "Ti": 3.63}, "method": "Learned potentials made this structure. NEP89 quenched the two films, and PET-MAD relaxed them, and then, with every mass set to 25 u, melted the middle of the stack at 5000 K, held it at 3200 K for 4.5 ps, cooled it to 1400 K in 9 ps and then to 100 K, and relaxed it. r²SCAN at 500 eV (PAW, Γ point, dipole correction) then relaxed it for up to 12 steps, towards 0.12 eV/Å. Atoms tagged 0 stayed where the potentials put them, and those tagged 2 moved as one body. The undoped stacks' and crystalline oxides' values were calculated beforehand in the DFT code, with the same PAW files. A threshold shift is the vacuum step of a blank, which is the same stack with a layer of HfO₂, less this stack's.", "check_against_measurements": "This method missed its check: for six elements, differences between mean shifts were 0.32 V off, where 0.25 was allowed and predicting no change gives 0.44. That supports a large change's direction, and not its size. The other quantities are unchecked. No measured shift was compared for Li. Measured with Ti alone, in other stacks: about +0.25 V for 1 nm of its oxide (Maeng et al., Applied Physics Letters 96, 082905, 2010).", "limits": "There is no silicon channel, gate metal or fixed charge, and the layer was put at the interface by hand. The potentials have no explicit long-range electrostatics. PET-MAD's energies favour large dipoles more than r²SCAN's do, so it probably exaggerates differences between layers. The slab's free faces can set its gap. The melt's height is fixed by an assumed volume for each oxide, which the added thickness mostly repeats.", "note": "This is one small glass. Its step scatters from glass to glass by 0.6 to 1.2 V, depending on the layer, so only the mean of many is a prediction. A state's shares are as the DFT code divides it among the atoms, and another division would give other shares.", "zero_of_the_shifts": "The blank only adds HfO₂ to HfO₂, which should shift nothing, yet its vacuum step lies 0.26 ± 0.05 V from that of the stack with no layer, for an unknown cause. So the zero of these shifts is unsure by about that much, and those from the blank were mostly more negative than the measured ones.", "threshold_shift_of_all_cells_V": {"mean": -0.652, "standard_error": 0.075, "cells": 128, "mean_from_the_stack_with_no_layer": -0.387}, "r2SCAN": {"vacuum_step_hafnia_less_silica_eV": -0.359, "slab_gap_eV": 2.984, "highest_filled_state_shares": {"O": 0.95, "Si": 0.0, "Hf": 0.04, "Li": 0.0, "Ti": 0.0}, "lowest_empty_state_shares": {"O": 0.23, "Si": 0.01, "Hf": 0.03, "Li": 0.01, "Ti": 0.72}, "threshold_shift_V": -0.668, "largest_force_left_eV_per_angstrom": 0.102, "dopants": {"Li": {"effective_coordination_number": 3.6, "oxygen_bond_angstrom": 1.944, "share_of_its_oxygens_on_Si": 0.62, "share_of_its_oxygens_on_Hf": 0.69}, "Ti": {"effective_coordination_number": 4.47, "oxygen_bond_angstrom": 1.856, "share_of_its_oxygens_on_Si": 0.39, "share_of_its_oxygens_on_Hf": 0.61}}, "Si_O_Si_bridges": 41, "oxygens_on_one_Si": 14, "O_O_bonds": 0}, "structure_from_the_learned_potentials": {"cell_angstrom": [10.5, 10.5, 28.0], "elements": "O Si O Si O O O O O O Si O Si O O O O Si O Si O O O Si O O Si O O O O Si Si Si O O Si O Si O O O O O O O Si Si Si O Si O Si Si O Si O O O O Si O Si Si O O O O O O Si O O Hf O O O O O O O Hf O O Hf O O Hf Hf Hf Hf O O O O O Hf O O O O O Hf O Hf Hf Hf O Hf O Hf Hf O O O Hf O Hf Hf O O O O Hf O O O O O O Hf O O Hf O O Hf O O Hf Hf O O O Li O O O Ti Li O O Li Ti Ti Li O O O Ti O O", "tags": "100011000101101101011011100110011111000111001110001001111000010000000100112112122211122211122211212112212121122112112112212212222112221121122211111111111111111111", "positions_angstrom": [[0.441, 3.76, 12.272], [8.499, 0.38, 6.467], [6.005, 5.307, 8.06], [9.253, 5.872, 7.002], [8.305, 5.013, 12.148], [6.658, 3.995, 10.244], [2.183, 1.842, 8.248], [8.112, 10.235, 7.91], [0.698, 2.908, 6.328], [6.153, 9.098, 9.495], [9.8, 2.844, 7.175], [9.759, 8.65, 10.327], [1.045, 2.153, 9.344], [5.594, 0.103, 7.441], [6.213, 3.866, 12.999], [5.944, 0.967, 12.199], [1.512, 9.627, 7.917], [6.21, 7.954, 10.669], [10.091, 1.973, 8.511], [9.118, 7.21, 9.842], [4.2, 3.974, 9.531], [7.318, 10.379, 5.455], [6.789, 1.086, 9.703], [2.856, 4.209, 10.358], [8.277, 10.408, 11.593], [7.854, 5.862, 6.17], [1.434, 7.113, 6.153], [1.732, 1.809, 13.403], [2.766, 8.265, 9.928], [1.994, 0.681, 5.887], [9.397, 4.352, 7.541], [1.659, 0.584, 12.126], [1.86, 3.456, 12.952], [10.442, 7.113, 17.29], [3.05, 10.382, 12.362], [6.058, 8.695, 12.105], [5.011, 2.874, 6.252], [5.503, 6.865, 5.952], [4.252, 7.87, 5.96], [7.598, 7.158, 10.433], [3.132, 7.351, 12.65], [1.266, 1.268, 10.687], [9.069, 6.907, 8.266], [4.816, 9.271, 5.244], [2.59, 5.755, 10.664], [4.913, 6.985, 10.603], [7.266, 3.864, 11.758], [2.5, 8.381, 8.308], [2.096, 2.129, 6.643], [8.59, 2.023, 6.445], [3.332, 7.143, 11.055], [5.71, 4.23, 5.671], [5.738, 3.947, 8.936], [9.564, 9.411, 11.74], [10.108, 6.097, 10.449], [7.241, 1.131, 11.272], [7.095, 3.256, 15.808], [1.685, 7.072, 7.772], [0.053, 6.23, 6.034], [9.991, 10.393, 6.161], [1.025, 9.971, 6.386], [10.021, 5.516, 17.209], [6.66, 10.376, 8.623], [6.28, 5.552, 6.458], [3.852, 8.416, 7.427], [5.303, 1.534, 5.37], [3.381, 3.003, 6.218], [5.571, 2.79, 7.797], [1.128, 8.597, 5.558], [3.055, 3.391, 11.801], [5.718, 0.02, 5.818], [2.946, 6.941, 5.467], [9.632, 0.251, 16.989], [8.144, 9.488, 17.262], [6.325, 9.226, 20.936], [0.062, 6.488, 13.334], [6.375, 8.324, 17.532], [6.322, 3.979, 20.937], [7.788, 2.622, 18.596], [8.075, 3.653, 22.748], [8.075, 8.904, 22.749], [4.573, 5.093, 21.231], [8.142, 6.06, 14.666], [1.065, 0.069, 19.11], [9.962, 1.373, 18.543], [9.824, 9.227, 20.933], [1.081, 1.21, 22.696], [8.073, 10.342, 21.223], [6.283, 1.478, 15.224], [2.875, 1.164, 18.625], [6.515, 4.959, 14.829], [9.827, 1.252, 20.742], [4.575, 1.21, 22.695], [2.821, 3.98, 20.938], [2.226, 4.523, 14.059], [1.475, 5.068, 19.098], [4.575, 10.341, 21.224], [4.579, 10.426, 19.045], [1.072, 3.651, 22.756], [2.464, 5.668, 16.72], [6.603, 5.487, 16.866], [6.324, 6.503, 20.746], [2.823, 7.757, 22.328], [7.79, 5.381, 19.092], [2.823, 2.504, 22.323], [7.146, 9.562, 13.636], [9.824, 2.506, 22.324], [9.874, 3.05, 17.22], [2.961, 6.347, 14.749], [1.069, 8.904, 22.75], [1.074, 5.091, 21.23], [8.216, 4.234, 17.518], [9.174, 7.912, 17.932], [2.826, 1.257, 20.736], [6.412, 0.469, 16.954], [1.126, 4.09, 17.413], [4.57, 3.651, 22.752], [6.086, 6.522, 18.533], [4.613, 9.162, 16.741], [9.827, 3.976, 20.937], [8.067, 1.214, 22.693], [2.189, 2.77, 16.154], [1.08, 6.463, 22.7], [1.073, 10.343, 21.222], [1.176, 7.494, 18.27], [2.828, 6.507, 20.743], [2.822, 9.231, 20.941], [9.823, 6.502, 20.746], [8.076, 6.462, 22.701], [3.235, 0.312, 16.623], [6.131, 1.463, 18.726], [6.322, 1.253, 20.737], [4.575, 8.9, 22.749], [6.325, 7.754, 22.328], [4.472, 2.42, 18.353], [8.066, 10.5, 19.09], [9.824, 7.759, 22.325], [4.769, 5.761, 14.689], [0.166, 7.569, 15.741], [6.322, 2.505, 22.321], [8.076, 5.092, 21.228], [4.574, 6.46, 22.705], [4.487, 5.436, 19.075], [7.765, 0.832, 14.212], [10.224, 7.981, 19.531], [3.504, 8.186, 15.392], [0.367, 10.12, 12.37], [1.453, 3.686, 9.718], [10.07, 5.339, 12.076], [3.709, 8.954, 13.569], [8.071, 2.464, 11.618], [1.326, 2.482, 18.632], [4.794, 2.528, 12.687], [9.332, 7.381, 14.477], [2.847, 1.522, 15.226], [4.711, 10.241, 11.592], [8.107, 8.727, 15.256], [5.534, 9.877, 14.826], [8.909, 8.469, 12.902], [2.788, 6.423, 18.562], [4.438, 2.093, 14.607], [4.022, 7.71, 18.052]]}, "structure_after_r2SCAN": {"cell_angstrom": [10.5, 10.5, 28.0], "elements": "O Si O Si O O O O O O Si O Si O O O O Si O Si O O O Si O O Si O O O O Si Si Si O O Si O Si O O O O O O O Si Si Si O Si O Si Si O Si O O O O Si O Si Si O O O O O O Si O O Hf O O O O O O O Hf O O Hf O O Hf Hf Hf Hf O O O O O Hf O O O O O Hf O Hf Hf Hf O Hf O Hf Hf O O O Hf O Hf Hf O O O O Hf O O O O O O Hf O O Hf O O Hf O O Hf Hf O O O Li O O O Ti Li O O Li Ti Ti Li O O O Ti O O", "tags": "100011000101101101011011100110011111000111001110001001111000010000000100112112122211122211122211212112212121122112112112212212222112221121122211111111111111111111", "positions_angstrom": [[0.382, 3.704, 12.106], [8.499, 0.38, 6.467], [6.005, 5.307, 8.06], [9.253, 5.872, 7.002], [8.3, 5.014, 12.046], [6.75, 3.944, 10.149], [2.183, 1.842, 8.248], [8.112, 10.235, 7.91], [0.698, 2.908, 6.328], [6.167, 9.034, 9.386], [9.8, 2.844, 7.175], [9.715, 8.702, 10.231], [1.038, 2.162, 9.326], [5.594, 0.103, 7.441], [6.15, 3.861, 12.82], [5.904, 1.034, 12.234], [1.512, 9.627, 7.917], [6.177, 7.926, 10.578], [10.091, 1.973, 8.511], [9.103, 7.234, 9.825], [4.224, 3.979, 9.561], [7.318, 10.379, 5.455], [6.723, 1.052, 9.734], [2.843, 4.215, 10.325], [8.196, 10.352, 11.561], [7.854, 5.862, 6.17], [1.434, 7.113, 6.153], [1.607, 1.806, 13.311], [2.768, 8.285, 9.911], [1.994, 0.681, 5.887], [9.397, 4.352, 7.541], [1.587, 0.571, 12.085], [1.767, 3.439, 12.864], [10.358, 7.173, 17.083], [2.983, 10.397, 12.36], [5.975, 8.703, 11.98], [5.011, 2.874, 6.252], [5.503, 6.865, 5.952], [4.252, 7.87, 5.96], [7.585, 7.14, 10.412], [3.077, 7.401, 12.564], [1.239, 1.258, 10.645], [9.069, 6.907, 8.266], [4.816, 9.271, 5.244], [2.569, 5.756, 10.631], [4.892, 6.938, 10.524], [7.292, 3.84, 11.677], [2.5, 8.381, 8.308], [2.096, 2.129, 6.643], [8.59, 2.023, 6.445], [3.323, 7.144, 10.996], [5.71, 4.23, 5.671], [5.738, 3.947, 8.936], [9.512, 9.392, 11.676], [10.143, 6.169, 10.423], [7.207, 1.119, 11.294], [6.946, 3.244, 15.538], [1.685, 7.072, 7.772], [0.053, 6.23, 6.034], [9.991, 10.393, 6.161], [1.025, 9.971, 6.386], [9.908, 5.591, 16.934], [6.66, 10.376, 8.623], [6.28, 5.552, 6.458], [3.852, 8.416, 7.427], [5.303, 1.534, 5.37], [3.381, 3.003, 6.218], [5.571, 2.79, 7.797], [1.128, 8.597, 5.558], [2.997, 3.373, 11.749], [5.718, 0.02, 5.818], [2.946, 6.941, 5.467], [9.467, 0.307, 16.686], [8.023, 9.518, 17.018], [6.148, 9.238, 20.618], [0.104, 6.403, 13.29], [6.276, 8.35, 17.312], [6.145, 3.992, 20.619], [7.645, 2.662, 18.286], [7.898, 3.666, 22.43], [7.897, 8.917, 22.431], [4.395, 5.106, 20.912], [8.114, 5.922, 14.552], [0.893, 0.11, 18.783], [9.775, 1.431, 18.24], [9.646, 9.24, 20.614], [0.904, 1.223, 22.377], [7.896, 10.355, 20.904], [6.205, 1.466, 14.896], [2.658, 1.236, 18.304], [6.37, 4.981, 14.625], [9.649, 1.265, 20.423], [4.398, 1.223, 22.377], [2.644, 3.993, 20.62], [2.103, 4.501, 13.971], [1.314, 5.09, 18.802], [4.398, 10.354, 20.905], [4.404, 10.43, 18.68], [0.894, 3.664, 22.438], [2.349, 5.692, 16.497], [6.387, 5.484, 16.608], [6.147, 6.516, 20.428], [2.646, 7.77, 22.009], [7.649, 5.408, 18.78], [2.646, 2.517, 22.004], [7.092, 9.45, 13.548], [9.647, 2.519, 22.005], [9.725, 3.103, 16.9], [2.843, 6.417, 14.55], [0.892, 8.917, 22.432], [0.896, 5.104, 20.912], [8.075, 4.277, 17.208], [9.088, 7.984, 17.702], [2.649, 1.27, 20.417], [6.246, 0.516, 16.664], [0.98, 4.124, 17.125], [4.392, 3.664, 22.433], [5.907, 6.537, 18.267], [4.506, 9.209, 16.654], [9.65, 3.989, 20.618], [7.889, 1.227, 22.375], [2.114, 2.719, 16.034], [0.903, 6.476, 22.381], [0.895, 10.356, 20.904], [1.079, 7.541, 18.07], [2.651, 6.52, 20.425], [2.645, 9.244, 20.622], [9.646, 6.515, 20.428], [7.898, 6.475, 22.383], [3.077, 0.287, 16.375], [5.966, 1.528, 18.42], [6.145, 1.266, 20.419], [4.398, 8.913, 22.431], [6.147, 7.767, 22.009], [4.295, 2.46, 18.119], [7.896, 10.542, 18.788], [9.647, 7.772, 22.007], [4.647, 5.812, 14.384], [0.113, 7.662, 15.548], [6.144, 2.518, 22.002], [7.898, 5.105, 20.91], [4.397, 6.473, 22.387], [4.323, 5.4, 18.784], [7.779, 0.68, 14.116], [10.089, 8.009, 19.279], [3.405, 8.178, 15.291], [0.295, 10.112, 12.321], [1.454, 3.706, 9.646], [10.073, 5.318, 11.996], [3.748, 8.989, 13.566], [8.086, 2.427, 11.611], [1.108, 2.544, 18.399], [4.688, 2.618, 12.534], [9.281, 7.285, 14.349], [2.767, 1.509, 15.03], [4.661, 10.28, 11.632], [7.997, 8.558, 15.099], [5.424, 9.835, 14.599], [8.891, 8.355, 12.764], [2.662, 6.408, 18.317], [4.324, 2.117, 14.396], [3.964, 7.698, 17.894]]}, "run_times": ["melt and quench of 2 cells with the learned potential PET-MAD, 64 runs (162 atoms): 2,114 to 5,623 s each on 4 vCPUs (AMD EPYC, Intel Xeon).", "r²SCAN relaxation, 128 runs (162 atoms): 72 to 1,006 s each on 16 vCPUs (AMD EPYC, Intel Xeon).", "HSE06 single point, 4 runs (162 atoms): 407 to 1,090 s each on 16 vCPUs (AMD EPYC, Intel Xeon)."]}